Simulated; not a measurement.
{"subject": "Diffusion of one Si adatom on Nb(100)", "series": ["Adatoms on Nb(100), in which the adatom changes", "Si adatoms on metals' bcc (100) faces, in which the substrate's metal changes"], "substrate": "The cell has Nb₉₆ and one adatom, in 13.17 × 13.17 Å at 90°, and is 23.7 Å high. It was cut from the bcc crystal (a = 3.294 Å in r²SCAN+rVV10), and its lowest 32 atoms are held. The clean slab was relaxed in each semilocal method, also from one random shake, which found nothing lower by over 0.02 eV. No other reconstruction was tried, whatever the real face does.", "method": {"r²SCAN+rVV10": "Plane-wave PAW in the DFT code, with a cutoff of 450 eV (the middle of a smooth one), 3 × 3 k-points centred on Γ, Gaussian smearing of 0.15 eV extrapolated to zero, and a dipole correction. Sites and saddles were run without spin, unless a test of each found a lower magnetic state. Each site and saddle is converged to 0.03 eV/Å on DFT's own forces, and each saddle's DFT curvature along its path is negative or nearly zero, unless a doubt says otherwise. Forces had an SCF tolerance of 1e-6 eV an atom, which is looser than the default. Each energy had the default, and the program's search for lower electronic states.", "PBEsol": "Converged in the same way at its own lattice constant (-0.7%), with a cutoff of 420 eV. Its points began at r²SCAN+rVV10's, and it had no search of its own for other sites or paths.", "RPBE": "Converged in the same way at its own lattice constant (+1.1%), with a cutoff of 420 eV. Its points began at r²SCAN+rVV10's, and it had no search of its own for other sites or paths.", "search": "The learned potential PET-MAD-S v1.6.0, corrected to this case's 20 r²SCAN+rVV10 points, proposed the structures. From 5 unlike places it found 1 site and traced 1 path between sites, and 2 exchanges with one surface atom, of which DFT followed the lowest if it came within about 0.6 eV of the hops. Every energy here is DFT's, but which sites a saddle joins, and the stability of each point in other directions, rest on that corrected potential.", "left_out": "The energies have no zero-point or thermal part, and no spin–orbit coupling. The cell is neutral, and the surface has no defects but those named."}, "known_errors": ["Against 87 measured barriers on flat faces, mostly of metals, r²SCAN+rVV10's median error is 26% (0.08 eV), more often too high than too low, which misses our mark of 20%. Between cases that share an adatom or a substrate and differ by over 0.1 eV, it has the right order in 169 of 186 pairs, with a mean error of 47% of the mean difference. The measurements have errors too, and those of different laboratories sometimes differ severalfold. On the 67 that all three have, the median errors are 25% in r²SCAN+rVV10, 26% in PBEsol and 19% in RPBE.", "Against 26 measured adsorption energies of metal atoms, nearly all on metals, r²SCAN+rVV10's median error is 26% (0.53 eV; always guessing the measured median gives 15%), and it binds too strongly in 21. That misses our mark of 10%.", "A harder search from other starts, begun on another potential, was made for 24 random cases of this sort. It changed none of 31 barriers by over 0.03 eV, and 2 more had a value in only one of the searches. Rearranged structures are only met by chance, and it met one over 0.1 eV below the usual search's lowest in 1 of those cases. In one its lowest site was 1.6 eV (20%) higher.", "In 15 random cases on flat metals, two more layers with a finer k-mesh and more vacuum changed barriers by a mean of 0.01 eV (2% of their mean size) and at most 0.03 eV, and adsorption energies by a mean of 0.04 eV (1% or less of their mean size) and at most 0.14 eV. In 1 case the larger cell gave no barrier. In one more the two cells' lowest sites were unlike structures, 2.8 eV apart.", "In 11 random cases on flat metals, a wider cell changed barriers by a mean of 0.01 eV (3% of their mean size) and at most 0.07 eV, and adsorption energies by a mean of 0.04 eV (1% of their mean size) and at most 0.11 eV. In one more the two cells' lowest sites were unlike structures, 1.1 eV apart."], "meanings": "An adsorption energy is from the clean slab and the free atom, and is negative where the atom binds. A barrier for hopping is the highest saddle on the lowest route that was found from the adatom's lowest site to a copy of it, less that site's energy. A structure counts as rearranged, and not as a site, if an atom of the slab has left its place, or if the adatom lies over 2 Å below where it would touch the slab from above (by covalent radii). In an exchange the adatom takes a surface atom's place, and that atom becomes the adatom. Its barrier also counts from the lowest site.", "energies_eV": {"barrier for hopping, in the easiest direction": {"r²SCAN+rVV10": 1.98, "PBEsol": 1.845, "RPBE": 1.847}, "barrier for exchange with a surface atom": {"r²SCAN+rVV10": 2.01, "PBEsol": 1.864, "RPBE": 1.861}, "adsorption energy": {"r²SCAN+rVV10": -6.928, "PBEsol": -6.992, "RPBE": -6.157}, "energy after an exchange, from the adatom's lowest site": {"r²SCAN+rVV10": 1.339}}, "agreement_between_methods": ["The barrier for hopping spans 0.135 eV among these 3 methods, or 7% of their mean size.", "The adsorption energy spans 0.835 eV among these 3 methods, or 12% of their mean size.", "Of the easiest hop and exchange, the easiest hop is lower in r²SCAN+rVV10, while the two lie within 0.02 eV in PBEsol and RPBE.", "They agree on the sign of each energy that more than one of them gives."], "rates_per_second": {"about": "At 25, 100, 250 and 400 °C, for crossing one copy of that saddle from the site that its barrier counts from, by transition-state theory with no tunnelling or recrossing. Every method takes r²SCAN+rVV10's prefactors, which treat the adatom alone, on a held slab, as a quantum harmonic oscillator. The prefactors haven't been checked against measurements, and an error of 0.1 eV in a barrier changes a rate 49-fold at 25 °C and 5.6-fold at 400 °C.", "hopping, in the easiest direction": {"prefactor": "8.8e12, 8.6e12, 8.5e12, 8.4e12 (from vibrations of 8.5, 8.5 and 8.8 THz at the site, and 6.9 and 11.1 THz across the saddle)", "r²SCAN+rVV10": "3.0e-21, 1.6e-14, 7.1e-7, 1.3e-2", "PBEsol": "5.7e-19, 1.0e-12, 1.4e-5, 1.3e-1", "RPBE": "5.3e-19, 9.8e-13, 1.4e-5, 1.3e-1", "fastest_over_slowest": "1.9e2, 67, 20, 10"}, "exchange with a surface atom": {"prefactor": "8.8e12, 8.6e12, 8.5e12, 8.4e12 (assumed to be that for hopping in the easiest direction, so these rates may be tenfold off or more)", "r²SCAN+rVV10": "9.3e-22, 6.1e-15, 3.7e-7, 7.5e-3", "PBEsol": "2.7e-19, 5.8e-13, 9.4e-6, 9.3e-2", "RPBE": "3.1e-19, 6.3e-13, 1.0e-5, 9.8e-2", "fastest_over_slowest": "3.3e2, 1.0e2, 27, 13"}}, "routes_in_r²SCAN+rVV10": {"barrier for hopping, in the easiest direction": "Routes of this height span the whole plane. On the corrected potential one of them has 1 move, of 3.3 Å, and advances by (-3.3, 0.0) Å.", "barrier for exchange with a surface atom": "On the corrected potential the Nb atom that is pushed out ends 4.3 Å from where the adatom was."}, "sites_and_saddles_in_r²SCAN+rVV10": {"lowest site": {"place": "a fourfold hollow", "nearest_neighbours_A": "4 Nb at 2.60, 1 Nb at 2.76", "height_over_the_clean_slab's_outermost_atom_A": 1.28, "most_displaced_atom_of_the_slab": "Nb, by 0.11 Å", "adatom's_Bader_charge_e": -1.1, "adatom's_Hirshfeld_moment_muB": 0.0, "change_in_the_work_function_eV": 0.19, "atoms_around_the_adatom_A": "Si 0.00 0.00 0.00; Nb -1.64 -1.64 -1.17; Nb -1.64 1.64 -1.17; Nb 1.64 -1.64 -1.17; Nb 1.64 1.64 -1.17; Nb 0.00 0.00 -2.76"}, "saddle of the hop": {"energy_over_the_lowest_site_eV": 1.98, "place": "a bridge", "nearest_neighbours_A": "1 Nb at 2.46, 1 Nb at 2.47, 2 Nb at 2.84", "height_over_the_clean_slab's_outermost_atom_A": 1.05, "most_displaced_atom_of_the_slab": "Nb, by 0.67 Å", "adatom's_Bader_charge_e": -0.87, "adatom's_Hirshfeld_moment_muB": 0.0, "cell's_moment_muB": 1.19, "change_in_the_work_function_eV": 0.23, "adatom's_rough_share_of_the_motion_along_the_path": 0.82, "atoms_around_the_adatom_A": "Si 0.00 0.00 0.00; Nb 0.00 2.30 -0.89; Nb 0.00 -2.30 -0.89; Nb -1.55 0.00 -2.37; Nb 1.56 0.00 -2.37; Nb -3.12 -1.65 -1.04; Nb -3.12 1.65 -1.04; Nb 3.13 1.65 -1.04; Nb 3.13 -1.65 -1.04"}, "saddle of the exchange": {"energy_over_the_lowest_site_eV": 2.01, "nearest_neighbours_A": "1 Nb at 2.53, 1 Nb at 2.61, 2 Nb at 2.67", "height_over_the_clean_slab's_outermost_atom_A": 0.65, "most_displaced_atom_of_the_slab": "Nb, by 1.56 Å, with its neighbours 1 Nb at 2.60, 1 Si at 2.61, 2 Nb at 2.67, 1 Nb at 3.12 Å", "adatom's_Bader_charge_e": -1.05, "adatom's_Hirshfeld_moment_muB": 0.0, "change_in_the_work_function_eV": 0.14, "adatom's_rough_share_of_the_motion_along_the_path": 0.49, "atoms_around_the_adatom_A": "Si 0.00 0.00 0.00; Nb 0.81 0.81 -2.25; Nb -1.85 -1.85 0.11; Nb -0.89 2.46 -0.57; Nb 2.46 -0.89 -0.57; Nb 0.63 -2.43 -1.91; Nb -2.43 0.63 -1.91; Nb 2.26 2.26 -0.67; Nb -0.88 -0.88 -3.75"}, "end of the exchange": {"energy_over_the_lowest_site_eV": 1.339, "nearest_neighbours_A": "1 Nb at 2.58, 1 Nb at 2.59, 1 Nb at 2.62, 1 Nb at 2.72, 1 Nb at 2.78, 1 Nb at 2.85, 1 Nb at 2.92, 1 Nb at 2.97", "height_over_the_clean_slab's_outermost_atom_A": -0.15, "most_displaced_atom_of_the_slab": "Nb, by 2.39 Å, with its neighbours 1 Nb at 2.39, 1 Si at 2.58, 1 Nb at 2.67 Å", "place": "in the place of the atom that it pushed out", "adatom's_Bader_charge_e": -1.09, "adatom's_Hirshfeld_moment_muB": 0.0, "change_in_the_work_function_eV": -0.04, "atoms_around_the_adatom_A": "Si 0.00 0.00 0.00; Nb -1.90 0.94 1.48; Nb 1.48 1.62 -1.37; Nb 1.45 -1.74 -1.31; Nb -1.85 -1.65 -1.14; Nb -1.87 1.55 -1.35; Nb -0.33 2.80 0.37; Nb -0.20 -0.08 -2.91; Nb 2.96 -0.01 0.15; Nb -0.20 -3.31 0.20; Nb -3.83 0.07 0.37"}}, "clean_surface": {"work_function_eV": {"r²SCAN+rVV10": 3.64, "PBEsol": 3.66, "RPBE": 3.39}, "top_layer's_d_band_centre_from_the_Fermi_level_eV": {"r²SCAN+rVV10": {"Nb": 0.66}}}, "free_atom": {"moment_muB": {"r²SCAN+rVV10": 2.0, "PBEsol": 2.0, "RPBE": 2.0}}, "run_times": ["r²SCAN+rVV10 relaxation of a bulk metal in the DFT code (1 atoms): 10 s on 8 vCPUs (AMD EPYC).", "r²SCAN+rVV10 relaxation of a clean slab (96 atoms): 1,505 s on 16 vCPUs (AMD EPYC).", "search for sites and paths on the learned potential PET-MAD-S v1.6.0 (97 atoms): 216 s on 8 vCPUs (Intel Xeon).", "r²SCAN+rVV10 single points that steer the search in the DFT code, 2 runs (97 atoms): 15 to 27 s each on one H100.", "search for sites and paths on the learned potential PET-MAD-S v1.6.0, corrected to the DFT points so far, 2 runs (97 atoms): 311 to 417 s each on 8 vCPUs (AMD EPYC, Intel Xeon).", "r²SCAN+rVV10 points that settle a minimum, and its search for lower states, in the DFT code, 2 runs (97 atoms): 84 to 111 s each on one H100.", "r²SCAN+rVV10 points that settle a saddle, and its search for lower states, in the DFT code, 2 runs (97 atoms): 140 to 161 s each on one H100.", "r²SCAN+rVV10 single point of a clean slab, with the search for lower states, in the DFT code (96 atoms): 2,869 s on 16 vCPUs (Intel Xeon).", "r²SCAN+rVV10 states of a free atom in the DFT code (1 atoms): 172 s on 8 vCPUs (AMD EPYC).", "r²SCAN+rVV10 single points for the adatom's vibrations in the DFT code, 2 runs (97 atoms): 28 to 73 s each on one H100.", "PBEsol relaxation of a bulk metal in the DFT code (1 atoms): 8 s on 8 vCPUs (AMD EPYC).", "PBEsol relaxation of a clean slab, 2 runs (96 atoms): 76 to 498 s each on 16 vCPUs (Intel Xeon).", "PBEsol single point of a clean slab, with the search for lower states, in the DFT code (96 atoms): 527 s on 16 vCPUs (Intel Xeon).", "PBEsol states of a free atom in the DFT code (1 atoms): 39 s on 8 vCPUs (AMD EPYC).", "PBEsol points that settle a minimum, and its search for lower states, in the DFT code (97 atoms): 46 s on one H100.", "PBEsol points that settle a saddle, and its search for lower states, in the DFT code, 2 runs (97 atoms): 43 to 46 s each on one H100.", "RPBE relaxation of a bulk metal in the DFT code (1 atoms): 8 s on 8 vCPUs (AMD EPYC).", "RPBE relaxation of a clean slab, 2 runs (96 atoms): 34 to 669 s each on 16 vCPUs (AMD EPYC).", "RPBE single point of a clean slab, with the search for lower states, in the DFT code (96 atoms): 440 s on 16 vCPUs (AMD EPYC).", "RPBE states of a free atom in the DFT code (1 atoms): 31 s on 8 vCPUs (AMD EPYC).", "RPBE points that settle a minimum, and its search for lower states, in the DFT code (97 atoms): 39 s on one H100.", "RPBE points that settle a saddle, and its search for lower states, in the DFT code, 2 runs (97 atoms): 42 to 54 s each on one H100."]}